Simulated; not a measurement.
{"formula": "SrInPuCl6", "space_group": "P-31c", "property": "magnetic ground state among collinear orders", "method": {"name": "r²SCAN+U (U = 1 eV on Pu)", "program": "dft", "known_error": "Our tests don't give its error for the magnetic order of a compound of Np or Pu, and it can choose the wrong order, or give one to a crystal that really has none."}, "notes": ["The moments are spins alone, and a site's is that within a sphere whose radius is about 0.4 of its atom's shortest bond.", "The values with spin–orbit coupling rest on a further run, with no atom moved and the spins started along c. All the others leave it out. A small change in an actinide's spin doesn't show that the coupling matters little.", "The moments on plutonium are the spins alone, without the orbital moment, which opposes the spin and is usually as large or larger. The real moments on plutonium, and their order, may be quite different, or they may vanish. With five 5f electrons plutonium's real moment is about 1 μB at most, and with six it is zero, so a larger spin here doesn't mean a larger real moment.", "With spin–orbit coupling a gap in r²SCAN+U is usually too narrow, so it needn't be nearer the real one than the gap without."], "caution": "Some of these results are doubtful; see the notes after them.", "values": {"magnetic_order": "ferromagnetic", "kind_of_order_is_decided_in_this_method": false, "net_moment_μB_per_formula_unit": 5.0, "magnetisation_T": 0.19, "site_moments_μB": {"Pu": 4.72}, "with_spin_orbit": {"sizes_of_spin_moments_μB": {"Pu": 4.56}, "net_spin_moment_μB_per_formula_unit": 4.86}, "without_it_on_the_same_k_points": {"sizes_of_spin_moments_μB": {"Pu": 4.72}, "net_spin_moment_μB_per_formula_unit": 5.0}, "list_of_orders": [{"order": "parallel spins", "energy_meV_per_magnetic_atom": 0}, {"order": "spins opposed in none of the Pu–Pu pairs at 7.45 Å and half at 7.73 Å", "energy_meV_per_magnetic_atom": 0.0}, {"order": "spins opposed in none of the Pu–Pu pairs at 7.45 Å and all at 7.73 Å", "energy_meV_per_magnetic_atom": 0.0}, {"order": "spins opposed in half of the Pu–Pu pairs at 7.45 Å and none at 7.73 Å", "energy_meV_per_magnetic_atom": 0.0}, {"order": "spins opposed in all of the Pu–Pu pairs at 7.45 Å and none at 7.73 Å", "energy_meV_per_magnetic_atom": 0.1}]}, "structure": {"cell": {"a": 7.461, "c": 12.868}, "sites": [["Sr", "2c", "1/3", "2/3", 0.25], ["In", "2b", 0, 0, 0], ["Pu", "2d", "2/3", "1/3", 0.25], ["Cl", "12i", 0.0161, 0.372, 0.6327]], "relaxed_in": "r²SCAN+U (U = 1 eV on Pu)", "starting_structure": "a calculated one from the Alexandria database"}, "ground_state": {"method": "r²SCAN+U", "program": "dft", "energy_above_hull_meV_per_atom": 53}, "notes_on_the_results": {"notes": ["By their coarse meshes of k-points, the list's energies can be several meV off.", "The magnetic order is undecided, since the lowest states are too close to rank with confidence. One of them has opposed spins and no net moment, and the values are for another. The spins lie 7.4 Å or more apart and hardly couple, so they would be paramagnetic at all but the lowest temperatures.", "This is the lowest state found from nine collinear starts. The list's distances and energies, per Pu, are from rougher runs with fewer k-points, on the structure relaxed from parallel spins. The list leaves out further states, from 0.0 up.", "An order of the f orbitals strains the crystal by up to 0.4% and shifts atoms by up to 0.02 Å, which is averaged out in the structure that is given.", "The electrons with a U may settle in several states, and this is the lowest that a search found in this cell. The orbitals with a U have less symmetry than the starting structure, and the atoms were free to follow. A run that starts from free atoms' orbitals, with high parallel spins, ends instead in a metal. That lies 56 meV per atom above the lowest state that a search of the orbitals finds, with both on a starting guess that a learned potential had relaxed and DFT hadn't."]}}